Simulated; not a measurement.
{"formula": "Sr2Ir3AgSb4", "space_group": "P-4m2", "property": "optical response and colour of a metal", "method": {"name": "r²SCAN", "program": "dft", "known_error": "In our tests on 21 metals, its reflectance near 633 nm missed the measured one by 4 percentage points in the median, but by 19 to 28 in copper, TiN and AuAl₂, and in an earlier test by 38 in VN."}, "notes": ["The spectrum is that of independent particles, without local fields or spin–orbit coupling. The free electrons' damping isn't calculated, but taken as 0.1 eV. The transitions between bands are smeared by 0.1 eV, and their lifetimes, which would smooth peaks and dips, are left out.", "A reflectance is a flat surface's at normal incidence, and the colour is that of its mirror reflection in daylight. They and ε are means over polarisations. The film is free-standing and has that mean ε, and the sunlight is AM1.5G. The sphere is far smaller than the wavelength, and a value for a range is a mean over photon energy.", "The lowest plasmon is taken as the first energy at which ε₁ rises through zero with an ε₂ under 2, or under 5 if that zero is sharp. The strongest peak of energy loss can lie far higher. Over 8 eV ε₁ often grazes zero, so the plasmon can be many eV wide, and another zero could have counted. Its energy hasn't been tested against measurement."], "structure": {"cell": {"a": 4.669, "c": 10.526}, "sites": [["Sr", "2g", 0, 0.5, 0.2509], ["Ir", "1a", 0, 0, 0], ["Ir", "2g", 0, 0.5, 0.6159], ["Ag", "1b", 0.5, 0.5, 0], ["Sb", "1c", 0.5, 0.5, 0.5], ["Sb", "1d", 0, 0, 0.5], ["Sb", "2g", 0, 0.5, 0.8643]], "relaxed_in": "r²SCAN", "starting_structure": "a calculated one from the Alexandria database"}, "values": {"unscreened_plasma_energy_of_free_electrons_eV": 3.96, "least_unscreened_plasma_energy_over_polarisations_eV": 2.5, "polarisation_of_plasmon_and_onset": "across c", "lowest_plasmon_eV": 14.71, "interband_onset_eV": null, "reflectance_percent": {"450 nm": 34, "550 nm": 41, "633 nm": 49, "650 nm": 51}, "permittivity_at_633_nm": {"ε1": -3.3, "ε2": 8.6}, "interband_ε2": {"0.5 eV": 62, "0.75 eV": 44, "1 eV": 27, "1.25 eV": 20, "1.5 eV": 16, "2 eV": 8.1, "3 eV": 6.2, "5 eV": 8.4}, "plasmonic_quality_−ε1/ε2_at_633_nm": 0.39, "colour_CIELAB": {"L*": 70, "a*": 4, "b*": 8, "C*": 9}, "sunlight_absorbed_by_an_opaque_piece_percent": 44, "daylight_through_a_10_nm_film_percent": 47, "width_of_hyperbolic_range_eV": 0.0, "absorption_of_a_small_sphere_in_water_um2_per_um3": {"400 to 700 nm": 27, "700 to 1350 nm": 7.7}, "mean_interband_ε2_from_800_to_2500_nm": 31}, "ground_state": {"method": "r²SCAN", "program": "dft", "energy_above_hull_meV_per_atom": 83, "magnetic_order": "none"}, "notes_on_the_results": {"notes": ["The free electrons' plasma energy is 3.96 eV (4.5 across c and 2.5 along c). The plasmon is given for light polarised across c, where the crystal conducts best. That polarisation's ε₁ first rises through zero at 2.11 eV, but with an ε₂ of 8.3 that is too damped to count as a plasmon. The lowest zero that is sharp, or has little loss, is the plasmon at 14.71 eV.", "Up to 8 eV, the mean ε₂ of the transitions between bands has a local peak of 8.7 at 4.9 eV. For light polarised across c, the ε₂ of the transitions between bands is already over 1 at 0.3 eV, the lowest energy that is looked at, so no onset is given. A clear window, in which it stays under 1 just above the plasmon, is looked for only where the plasmon lies under 5 eV.", "At 633 nm, by axis, ε is −1.8 + 8.1i across c and −6.5 + 9.6i along c. Depending on the polarisation, it reflects 44% across c and 60% along c, a contrast of 16 points.", "Between 0.5 and 5 eV, a small sphere of it in water absorbs with its most prominent peak at 2.92 eV, where its cross-section for each volume is 31 μm² per μm³ and ε is 0.37 + 4.9i for the polarisation that absorbs most. By 5 eV that cross-section has risen further, to 45. The sphere's plasmon needs ε₁ near −3.5 and a small ε₂.", "From 6.07 eV to 7.07 eV, ε₁ is negative for one polarisation and positive for another, and that is the widest of several such stretches. But to count as hyperbolic it has to be larger in size than ε₂ in both, and no such range is 0.05 eV wide. Within that stretch it comes nearest at 6.74 eV, where ε is −1.7 + 7.4i across c and 1.4 + 6.3i along c."]}, "run_times": {"this_property": ["r²SCAN single point with independent-particle optics (10 atoms, 256 k-points, 128-point k-mesh for the optics, 168 bands, k·p interpolation between the k-points): 2.0 min on 4 vCPUs (AMD EPYC)."]}}